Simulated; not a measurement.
{"formula": "Ba2Ti4O9F2", "space_group": "C2/m", "property": "point defect", "of": {"defect": "interstitial O"}, "method": {"name": "r²SCAN supercell at one k-point, searched from several starting structures in PBEsol, relaxed in VASP, given its energies by single points in our DFT code, corrected for its size, and set against HSE06's band edges", "program": "VASP 6.6.1 for the supercells' structures, with our DFT code for their energies, our DFT code for the band edges and the permittivity, and pydefect 0.10.1 for the correction", "known_error": "This sort of defect wasn't checked systematically, but donors' levels deeper than 0.1 eV were 0.4 eV from measured ones on average, and anion vacancies' 0.6 eV; formation energies were 0.5 eV off for Schottky and Frenkel pairs, nearly all in halides, and a like calculation of neutral oxygen vacancies was 0.8 eV off. All those tests but the oxygen vacancies' had VASP's energies for the supercells, and not our DFT code's. The cells weren't relaxed again in our DFT code, which would usually change the energies only slightly. A capture's relaxation and emission peak are more sensitive to that."}, "notes": ["Charges from +4 to −2 were calculated, in a supercell of 85 atoms whose images lie 10.4 Å apart. There, at one mean-value k-point, away from Γ, VASP relaxed 35 defect structures with PBEsol, and then, with r²SCAN, the best at each charge that the defect held. A relaxation stops, often at its first step in the second functional, once it is predicted to gain under 4 meV more in the first or 8 meV in the second, and that gain is counted. One that runs out of steps may have up to 50 meV left. The size correction (after Kumagai and Oba) uses a static permittivity of 23 to 61 by axis.", "Each charge's spin was chosen at a k-point that splits degenerate levels, and in PBEsol unless another came close there, so a higher one may be the true one. Only its likeliest places were calculated, so a lower one may have been missed. Only the nearest neighbours are listed, so longer bonds may be left out. In such a compound of Ti, HSE06's gap may be too wide as well as too narrow, and the levels' depths err with it. The edges' error also passes into the formation energies of charged states, and of those with a shallow or localised carrier.", "The remaining notes are on the crystal's structure and ground state.", "The gap in r²SCAN is typically 20 to 30% too narrow, by our tests."], "caution": "Some of these results are doubtful; see the notes after them.", "values": {"host_band_gap_eV": 4.11, "stable_charges": [3, 0, -2], "further_charges_may_be_stable": true, "transition_levels": [{"charges": "+3/0", "above_valence_band_eV": 0.9, "below_conduction_band_eV": 3.21}, {"charges": "0/-2", "above_valence_band_eV": 2.51, "below_conduction_band_eV": 1.6}], "formation_energy_with_fermi_level_at_valence_band_top_eV": {"+3": -0.8, "+2": 0.16, "0": 1.9, "-1": 4.76, "-2": 6.92}, "formation_energy_with_fermi_level_in_mid_gap_eV": 1.9, "growth_for_these_energies": {"favours_the_defect": "most", "chemical_potentials_from_elements_at_0_K_eV": {"O": -1.1}, "in_equilibrium_with": ["O₂ gas at 1000 K and 1 bar"]}, "opposite_growth": {"chemical_potentials_from_elements_at_0_K_eV": {"O": -3.79}, "in_equilibrium_with": ["solid Ba₂Ti₉O₂₀ from the Materials Project", "solid Ba₄Ti₁₃O₃₀ from the Materials Project", "solid Ba₃Ti₂₀O₄₀ from the Materials Project"], "adds_to_formation_energy_eV": 2.69}, "unpaired_electrons": {"+3": 1, "0": 0, "-2": 0}, "capture_of_a_carrier": {"charge_before": -2, "captures": "hole", "zero_phonon_line_eV": 2.16, "relaxation_energy_eV": null, "mean_phonon_energy_meV": null, "huang_rhys_factor": null, "classical_barrier_to_nonradiative_capture_eV": null, "emission_peak_if_radiative_eV": null, "emission_width_at_300_K_eV": null}}, "structure": {"cell": {"a": 14.779, "b": 3.906, "c": 10.372, "beta": 133.64}, "sites": [["Ba", "4i", 0.4267, 0, 0.1461], ["Ti", "4i", 0.1182, 0, 0.5467], ["Ti", "4i", 0.1665, 0, 0.2333], ["O", "2a", 0, 0, 0], ["O", "4i", 0.0618, 0, 0.6602], ["O", "4i", 0.1194, 0, 0.35], ["O", "4i", 0.3045, 0, 0.7565], ["O", "4i", 0.3536, 0, 0.4359], ["F", "4i", 0.2154, 0, 0.0759]], "relaxed_in": "r²SCAN", "starting_structure": "a guess, made by putting other elements into another crystal's structure, and relaxing or resizing it with learned potentials"}, "ground_state": {"method": "r²SCAN", "program": "our DFT code", "energy_above_hull_meV_per_atom": 2, "magnetic_order": "none"}, "notes_on_the_results": {"notes": ["Aligned by the mean electrostatic potential, HSE06's valence-band top lies 0.70 eV below r²SCAN's, and its conduction-band bottom 0.52 eV above r²SCAN's, whose gap is 2.90 eV with the supercell's settings. Unless it is said below, a deep level stays put while those edges move, so its depth changes by that edge's shift.", "The formation energies and levels are from single points in our DFT code with r²SCAN, at the same k-point, on the structures that VASP relaxed: the perfect cell's and the defect's at charges of +4, +3, +2, 0, −1 and −2, and also as the trapped hole distorts it. The elements' energies are our DFT code's too, as the chemical potentials are. The structures, the spins, the orbitals that decide which states count and the relaxation that follows a capture are VASP's. So are r²SCAN's own gap and band edges above, and the energy by which the perfect crystal traps a carrier, which therefore compares only roughly with the energies here.", "The level (+3/0) is where those two charges cross, but the charge +1 may be stable between them, since its electron might trap itself in so polar a crystal, and no distortion that would trap it was calculated. The charge of 0 may not be stable at all, since the state at a charge of +1 may lie lower. The level (0/−2) takes more than one electron at once (negative U), and there the charge −1 lies 0.35 eV higher.", "At a charge of −2, it has 2 Ti at 1.93 Å, 1 O at 2.25 Å and 2 Ba at 2.64 Å, and one O atom has moved 1.1 Å away from it. At a charge of 0, it has 1 O at 1.45 Å, and one O atom has moved 0.7 Å away from it. At a charge of +3, with one unpaired electron and 56% of the atoms' spin on two O, it has 2 O at 1.37 to 1.42 Å.", "These energies put the crystal 2 meV per atom above its competing phases of other formulas, which is within the functional's error, so it is taken as level with them, which narrows the chemical potentials' range or fixes them. From its element at 0 K, whatever else that would form, it costs 1.10 eV less.", "At a charge of −2 the defect can capture a hole from the valence-band top, which frees 2.16 eV. The energy that the atoms then give to phonons is uncertain, since before they move the captured carrier may lie partly in a band, so it isn't given, and nor is what follows from it. Any error in HSE06's gap passes into these energies. This capture is at the level (−1/−2), 2.16 eV above the valence-band top and 1.95 eV below the conduction-band bottom. That isn't among the levels above, since the state at a charge of −1 misses being stable by 0.35 eV where it comes nearest. In that state, with one unpaired electron and 93% of the atoms' spin on two O, it has 1 O at 1.94 Å and 2 Ti at 2.01 Å, and one O atom has moved 1.0 Å away from it. The hole is taken from its band's edge, though by this method it first traps itself in this crystal, by 0.68 eV, which would lower the zero-phonon line by as much.", "These further numbers aren't settled. By r²SCAN's own states, at +4, +3, +2, 0, −1 and −2, (+3/0) lies 0.90 eV above the valence-band top. With a calculated band mass of 2.8 free-electron masses, a hydrogen-like model would bind the electron at a charge of +1 by roughly 0.11 eV.", "These numbers aren't settled, and are only for information. With the Fermi level at the valence-band top, the formation energy came out at 0.24 eV at a charge of +4.", "F₂ and O₂ are taken as no richer than at 1000 K and 1 bar, and all else is at 0 K. With the Fermi level less than 0.27 eV above the valence-band top, or less than 0.65 eV below the conduction-band bottom, its energy is below zero, so it would form until it had pushed the Fermi level back."]}, "run_times": {"this_property": ["Our DFT code, r²SCAN single point (17 atoms, 48 k-points): 12 s on 4 vCPUs (Intel Xeon).", "Our DFT code, HSE06 single point with band energies (17 atoms, 60 k-points, bands at 6 k-points): 3.1 min on 16 vCPUs (Intel Xeon).", "Our DFT code, r²SCAN single point with band energies (17 atoms, 81 k-points, bands at 4 k-points): 19 s on 4 vCPUs (AMD EPYC).", "Our DFT code, r²SCAN DFPT Γ-point phonons, permittivity and Born charges with their ground state (17 atoms, 48 k-points, further k-points of its own for the field's response): 38 s on 16 vCPUs (Intel Xeon).", "pydefect, finite-size charge corrections, 45 runs: 2 to 6 s each on 4 vCPUs (AMD EPYC), summing to 2.0 min.", "Our DFT code, r²SCAN single point, 8 runs (1 k-point): from 29 s (85 atoms) to 1.7 min (86 atoms, spin-polarised, charged cell) on 4 vCPUs (Intel Xeon), summing to 8.4 min.", "Our DFT code, r²SCAN single point with band energies (17 atoms, 81 k-points, bands at 15 k-points): 22 s on 4 vCPUs (Intel Xeon).", "Its runs, timed or not, include those on the perfect crystal, and any on an element, but not those behind its hull of competing phases."]}}